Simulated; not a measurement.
{"material": "amorphous B₅₃Si₄₇ oxynitride with 50% N", "nominal_atomic_percent": {"B": 22.19, "N": 29.06, "O": 29.06, "Si": 19.68}, "how_its_cells_were_made": "The learned potential PET-MAD-S 1.6 cooled 6 melts of about 100 atoms (starting temperature 3800 to 4300 K) at 110 to 120 K/ps, with its pressure corrected to DFT's, to 45% of their starting temperature, and then to 300 K in a few ps. VASP, in r²SCAN+rVV10 without spin, then relaxed each glass's atoms and volume at 0 K. Springs kept the hot anions from pairing. So fast a quench leaves more disorder than a real glass has, and the composition may really crystallise or unmix.", "caution": "Some of these results are doubtful; see the notes after them.", "cell": "Number 3 of 6. One cell's values scatter about the glass's.", "atoms_in_the_cell": {"B": 23, "N": 29, "O": 29, "Si": 19}, "structure": {"method": "A learned potential's quench, last relaxed in r²SCAN+rVV10 by our DFT code.", "cubic_cell_side_angstrom": 10.598, "positions_angstrom": {"B": [[4.89, 6.02, 8.08], [2.53, 2.27, 0.54], [0.44, 7.67, 5.39], [1.33, 1.37, 4.11], [0.23, 7.42, 2.78], [3.28, 10.57, 4.02], [4.36, 3.03, 9.44], [8.7, 5.23, 9.13], [7.95, 4.89, 5.0], [9.66, 0.76, 7.82], [2.41, 5.76, 2.75], [7.54, 9.9, 4.92], [8.92, 7.78, 4.1], [7.11, 8.8, 2.92], [3.88, 4.27, 7.02], [7.84, 1.45, 3.79], [1.13, 9.48, 3.57], [0.26, 3.09, 1.2], [2.51, 8.85, 5.61], [9.56, 3.36, 7.53], [10.38, 8.92, 1.11], [9.64, 0.58, 5.34], [1.65, 6.01, 4.5]], "N": [[0.49, 8.83, 2.44], [9.96, 0.11, 9.06], [7.58, 0.71, 10.49], [1.89, 0.16, 3.55], [9.96, 4.15, 1.76], [9.45, 7.05, 2.91], [4.59, 1.14, 6.35], [3.58, 3.17, 0.08], [4.3, 3.39, 2.87], [7.42, 3.31, 0.67], [0.12, 1.41, 4.93], [3.85, 3.32, 8.09], [6.46, 10.35, 5.69], [1.25, 8.76, 4.88], [2.82, 5.29, 4.06], [6.59, 9.17, 1.81], [9.21, 9.76, 0.86], [8.95, 4.67, 4.24], [6.49, 1.93, 4.09], [8.47, 0.37, 4.56], [0.26, 8.2, 10.5], [2.0, 2.64, 4.5], [8.53, 4.33, 8.0], [3.6, 9.61, 5.1], [3.78, 5.72, 7.22], [1.19, 6.42, 5.8], [9.99, 2.07, 0.58], [7.7, 8.58, 4.16], [1.22, 6.47, 3.14]], "O": [[2.97, 5.46, 1.56], [3.69, 0.88, 8.74], [9.66, 0.07, 6.65], [5.9, 5.05, 8.09], [6.99, 5.08, 5.84], [1.84, 9.76, 9.03], [8.54, 1.97, 2.78], [4.19, 9.39, 10.15], [1.9, 1.76, 7.04], [1.71, 6.43, 8.64], [5.65, 2.56, 9.52], [5.58, 1.52, 1.42], [4.99, 7.08, 8.94], [2.46, 0.91, 0.36], [9.96, 5.69, 9.42], [6.77, 8.86, 9.76], [10.52, 8.1, 8.08], [9.3, 2.08, 7.9], [4.03, 3.72, 5.76], [5.06, 9.26, 7.64], [4.26, 0.72, 3.48], [7.64, 5.53, 2.01], [9.68, 7.73, 5.24], [5.38, 5.03, 0.74], [0.06, 3.62, 6.73], [6.79, 2.66, 6.73], [7.67, 5.64, 9.95], [1.6, 2.94, 1.33], [2.7, 8.2, 6.82]], "Si": [[6.99, 4.95, 0.66], [5.27, 8.66, 9.14], [6.98, 4.2, 7.26], [6.13, 1.52, 5.75], [9.13, 5.35, 2.73], [5.19, 1.91, 2.93], [6.52, 1.98, 0.17], [3.04, 10.49, 9.8], [0.98, 2.51, 5.91], [3.48, 1.79, 7.43], [3.31, 3.72, 4.27], [7.46, 9.65, 0.46], [4.87, 10.03, 6.24], [9.32, 0.65, 10.56], [4.07, 4.26, 1.34], [2.32, 6.65, 7.14], [0.29, 9.31, 9.12], [8.8, 2.89, 1.51], [0.31, 6.97, 9.26]]}}, "density": {"method": "The volume that VASP's r²SCAN+rVV10 gave after the learned potential's quench.", "known_error": "It was 4% from the measured density (root mean square) in 45 oxide glasses and dense films.", "g_per_cm3": 2.31}, "thermal_conductivity": {"method": "Calculated by the harmonic theory of Allen and Feldman, in r²SCAN+rVV10 without spin, by our plane-wave PAW DFT code. That relaxed the cell's atoms again at its volume, to 0.003 eV/Å, and found its force constants by perturbation theory, at 500 eV and Γ. They were interpolated to 4×4×4 wavevectors, with the long-ranged forces of the Born charges. A mode's diffusivity sums its couplings to the others by the heat flux, and we gave that sum's delta function a Gaussian's standard deviation of 2 meV, which is four spacings of the lower half of the modes. The modes have Bose–Einstein statistics, and the structure is frozen at every temperature. Anharmonicity, the long free paths of sound waves, any electrons' heat and a film's interfaces are left out.", "known_error": "It usually reads low, and it failed its check on films. For about 55 bulk oxide glasses at room temperature, it gave a median 0.8 of the measured value, and 0.65 to 1.1 for eight in ten. About a quarter of those were measured as diffusivities, which we multiplied by our own heat capacities. For 19 oxide and nitride films the median was 0.8 too, but that range was 0.5 to 1.6, and it predicted the changes between one laboratory's films no better than assuming none. In–Zn and In–Ga–Zn oxides read 0.45 to 0.75, and no oxide of Hf or Zr could be checked. Other temperatures are nearly unchecked, and the cold values can be much lower still, as Si₃N₄'s was at 100 K.", "at_300_k_w_per_m_k": 0.936, "along_x_y_and_z_at_300_k_w_per_m_k": [0.998, 0.908, 0.901], "by_temperature_w_per_m_k": {"100 K": 0.377, "150 K": 0.572, "200 K": 0.724, "250 K": 0.842, "300 K": 0.936, "400 K": 1.07, "500 K": 1.16, "600 K": 1.22}}, "dielectric_response": {"method": "Perturbation theory in r²SCAN+rVV10 by our DFT code, on a shifted 2×2×2 mesh, with the ions' part from the harmonic modes at Γ. One soft mode can dominate that part in a cell.", "known_error": "These weren't themselves checked against measurements. In 356 oxide cells both constants were a median 2% above those of a method in VASP, whose static constant erred by about 25% against measured oxides. That one was 1.6 to 1.8 times too high for five of nine films with much La or Zr, and only 0.4 to 0.6 of the four highest measured constants, those of Nb₂O₅, SrTa₂O₆, LaLuO₃ and a bismuth borate.", "electronic_dielectric_constant": 2.86, "static_dielectric_constant": 4.95, "mean_born_charges_e": {"B": 2.08, "N": -2.02, "O": -1.78, "Si": 3.27}}, "notes_on_the_results": {"caution": ["In this cell, as last relaxed in r²SCAN+rVV10 by our DFT code, boron has only two neighbours within 2 Å at 2 of 23 sites. The learned potential's fast quench often leaves such atoms, which a real glass needn't have. In r²SCAN+rVV10, cells with them typically have a harmonic mode at 1,800 to 2,100 cm⁻¹, which cells without them lack."]}, "run_times": ["r²SCAN+rVV10 relaxation, perturbation theory with a field and Allen–Feldman sums in our DFT code (100 atoms): 315 s on 16 vCPUs (AMD EPYC)."]}